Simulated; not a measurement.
{"formula": "Ca2AgScSe4", "space_group": "P2/m", "property": "electric field gradients and quadrupole couplings", "method": {"name": "r²SCAN", "program": "dft", "known_error": "In our tests on 74 crystals, 83 quadrupole couplings of various elements lay typically 10% from the measured ones, and within 25% four times in five, though small ones can be far off."}, "notes": ["The gradients are for atoms at rest. Vzz is the tensor's principal value of largest size. A coupling is the size of eQVzz/h, for the isotope's tabulated quadrupole moment Q (Stone, IAEA, INDC(NDS)-0833, 2021). A site's number counts its element's sites in the structure's order.", "The remaining notes are on the crystal's structure and ground state.", "r²SCAN puts Cu's and Ag's filled d levels too high, so such a compound's gap is typically 0.6 to 1.1 eV too narrow, and can close."], "caution": "Some of these results are doubtful; see the notes after them.", "structure": {"cell": {"a": 6.965, "b": 4.08, "c": 7.133, "beta": 109.6}, "sites": [["Ag", "1a", 0, 0, 0], ["Ca", "1e", 0.5, 0.5, 0], ["Ca", "1g", 0.5, 0, 0.5], ["Sc", "1f", 0, 0.5, 0.5], ["Se", "2m", 0.2345, 0, 0.7326], ["Se", "2n", 0.2332, 0.5, 0.2587]], "relaxed_in": "r²SCAN", "starting_structure": "a calculated one from the Alexandria database"}, "values": {"sites": {"Ag": {"Vzz_1e21_V_per_m2": 3.01, "asymmetry": 0.19}, "Ca1": {"Vzz_1e21_V_per_m2": -0.28, "asymmetry": 0.35, "isotope": "43Ca", "quadrupole_coupling_size_MHz": 0.276, "highest_NQR_line_MHz": 0.058}, "Ca2": {"Vzz_1e21_V_per_m2": 0.32, "asymmetry": 0.87, "isotope": "43Ca", "quadrupole_coupling_size_MHz": 0.316, "highest_NQR_line_MHz": 0.062}, "Sc": {"Vzz_1e21_V_per_m2": -2.02, "asymmetry": 0.22, "Vzz_axis": "towards a neighbouring Se", "isotope": "45Sc", "quadrupole_coupling_size_MHz": 10.8, "highest_NQR_line_MHz": 2.3}, "Se1": {"Vzz_1e21_V_per_m2": -6.44, "asymmetry": 0.25}, "Se2": {"Vzz_1e21_V_per_m2": 3.44, "asymmetry": 0.01}}}, "ground_state": {"method": "r²SCAN", "program": "dft", "energy_above_hull_meV_per_atom": 75, "magnetic_order": "none"}, "notes_on_the_results": {"notes": ["Where the asymmetry is near 1, Vzz's sign and axis say little."]}, "run_times": {"this_property": ["r²SCAN single point with electric field gradients (8 atoms, 224 k-points): 17 s on 4 vCPUs (AMD EPYC)."]}}